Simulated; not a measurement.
{"series": "B vacancy at the dislocations of BP", "what_changes": "the dislocation", "about": "These values are gathered from the members' own records, and the series may have further members that aren't given here. A pair of members is compared in the methods that have both. The methods disagree on it if two put it in opposite orders, each by more than any stated margin, and it's otherwise too close to tell if one is within that margin. Signs are counted likewise. A percentage is null where the mean size is within the margin. Agreement between methods doesn't show that they're right.", "quantities": [{"quantity": "the binding energy at the best place found, with the Fermi level at mid-gap unless a note says otherwise, in eV (positive for attraction)", "methods_and_checks": ["Plane-wave PAW DFT, on periodic arrays of dislocations 1 to 4 nm apart. r²SCAN relaxed the structures, and the other methods are single points. This kind of calculation missed its small check against measurements. In Si, r²SCAN binds neutral O 44% and neutral B 90% more strongly than measured, and neutral Au 53% more weakly, though measurements average over sites. A weaker check of sites, mostly against images of nitride alloys, passed with 9 of 10: in eight cases in GaN, AlN and diamond (four from one experiment) r²SCAN puts the solute on the observed side of the core, as its size alone would, and in GaN it picks the dislocation that gathers more Al, but not the one that gathers more Mg. Binding energies in other hosts, and the charge levels, are unchecked."], "members": [{"member": "30° Shockley partial (B core)", "r²SCAN": 1.78, "HSE06": 1.83, "dielectric-dependent r²SCAN hybrid": 1.82}, {"member": "30° Shockley partial (P core)", "note": "Its charge is −1 at the core and 0 in the perfect crystal. Its record lists doubts.", "r²SCAN": 1.9, "HSE06": 1.88, "dielectric-dependent r²SCAN hybrid": 1.86}], "agreement": {"margin": 0.03, "all methods": {"on_each_member's_sign": {"agree": 2, "disagree": 0}, "on_each_pair's_order": {"agree": 1, "disagree": 0}}, "HSE06 against r²SCAN": {"on_each_member's_sign": {"agree": 2, "disagree": 0}, "on_each_pair's_order": {"agree": 1, "disagree": 0}, "mean_difference": 0.015, "mean_absolute_difference_as_percent_of_the_mean_size": 1.9, "mean_absolute_difference_in_changes_between_members_as_percent_of_their_mean_size": 58.3}, "dielectric-dependent r²SCAN hybrid against r²SCAN": {"on_each_member's_sign": {"agree": 2, "disagree": 0}, "on_each_pair's_order": {"agree": 1, "disagree": 0}, "mean_difference": 0.0, "mean_absolute_difference_as_percent_of_the_mean_size": 2.2, "mean_absolute_difference_in_changes_between_members_as_percent_of_their_mean_size": 66.7}}}]}